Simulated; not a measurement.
{"material": "amorphous Al₇₈Y₂₂ oxide", "family": "amorphous high-κ oxides", "design": {"base": "Al", "second": "Y", "second_percent": 22, "third": null, "third_percent": 0, "fourth": null, "fourth_percent": 0, "nitrogen": 0}, "nominal_atomic_percent": {"Al": 31.2, "O": 60.0, "Y": 8.8}, "method": "One cell of this glass, which learned potentials quenched from the melt and DFT then relaxed. One cell's values scatter about the glass's. Springs kept the hot anions from pairing. So fast a quench leaves more disorder than a real glass has, and the composition may really crystallise or unmix. VASP then calculated the cells in r²SCAN+rVV10 at one k-point, without spin. A cell counts as relaxed if no force is over 0.15 eV/Å. A learned potential proposes how the ions follow a strain or a field, and directions in which it slides are pinned. That can leave one cell's modulus a fifth too high. The moduli are Voigt's averages, an upper bound. Neighbours are counted within 1.32 times the cation's usual distance to its three nearest anions, and their means are over the cations. The mean bond length averages each kind of bond's median. The formation energy is from the elements' crystals and molecules, whose runs had their own cutoff and k-meshes, with no correction. The electrons' responses are plain r²SCAN's. The spectrum is of independent electrons on a finer mesh, with the empty bands raised by HSE06's shift. Tauc's line is fitted where α is 30,000 to 200,000 per cm, and no gap is given where it ends well below the cells' lowest transitions. The index is at 633 nm, from ε∞ in a finite field, with that spectrum's dispersion.", "check_against_measurements": {"summary": "Against measurements on dense films and bulk glasses of oxides and oxynitrides, this method's mean error, and its root-mean-square error in a change, were: density 1% low and 5% (45 cases); Young's modulus 18% low and 21% (29 cases); index 1% high and 3% (34 cases); dielectric constant κ 3% low and 37% (76 cases); Tauc gap 13% low and 23% (31 cases, and 1 with no value). Over amorphous materials of all sorts, they were 1% high and 2% for 50 bond lengths, and 1% high and 13% for 53 coordination numbers. No formation energy or thermal conductivity was compared.", "properties": {"density": {"bar": "met", "least_change_taken_as_resolved": "12%"}, "Young's modulus": {"bar": "missed, with an error in a change of 21% (23% among films), against a bar of 11% and 64% for predicting no change", "least_change_taken_as_resolved": "26%"}, "refractive index": {"bar": "missed, with an error in a change of 4.1% among films, against a bar of 3.5% and 19% for predicting no change", "least_change_taken_as_resolved": "7%"}, "dielectric constant κ": {"bar": "missed, with an error in a change of 37% (45% among films), against a bar of 15% and 90% for predicting no change", "least_change_taken_as_resolved": "57%"}, "Tauc gap": {"bar": "missed, with an error in a change of 23%, against a bar of 9% and 39% for predicting no change", "least_change_taken_as_resolved": "26%"}, "mean bond length": {"bar": "missed, with an error in a change of 2.7% among films, against a bar of 2% and 22% for predicting no change", "least_change_taken_as_resolved": "4%"}, "mean coordination number": {"bar": "missed, with an error in a change of 13% (15% among films), against a bar of 10% and 69% for predicting no change", "least_change_taken_as_resolved": "17%"}}}, "atoms_in_the_cell": {"Al": 32, "O": 60, "Y": 8}, "density_g_per_cm3": 3.549, "youngs_modulus_gpa": 124.054, "mean_coordination": 4.75, "mean_bond_length_angstrom": 1.925, "formation_energy_ev_per_atom": -3.335, "static_dielectric_constant": 9.196, "refractive_index": 1.73, "tauc_gap_ev": 5.503, "bulk_modulus_gpa": 89.529, "shear_modulus_gpa": 48.876, "electronic_dielectric_constant": 2.94, "hse06_gap_between_levels_at_gamma_ev": 4.802, "failures": [], "structure_from_the_learned_potential": {"cubic_cell_side_angstrom": 10.578, "positions_angstrom": {"Al": [[6.474, 0.779, 9.16], [3.369, 0.831, 8.407], [4.521, 7.266, 7.6], [2.296, 0.679, 6.013], [1.279, 0.305, 3.614], [8.831, 9.584, 8.302], [3.237, 7.739, 0.079], [1.975, 6.002, 6.526], [10.081, 6.614, 1.6], [9.497, 10.403, 5.26], [9.286, 6.511, 4.1], [6.176, 3.469, 5.51], [2.601, 5.191, 2.1], [8.262, 6.69, 9.666], [1.541, 7.632, 3.897], [6.667, 2.278, 1.035], [2.435, 0.297, 0.831], [3.159, 5.235, 9.42], [3.717, 2.802, 0.286], [10.541, 9.197, 0.081], [6.659, 8.107, 3.419], [8.569, 2.123, 7.28], [3.982, 9.621, 3.818], [8.671, 3.858, 2.286], [7.725, 1.51, 3.749], [9.764, 5.258, 7.236], [2.968, 3.577, 6.548], [5.202, 9.439, 1.069], [0.678, 6.299, 9.635], [9.674, 0.952, 1.515], [0.782, 3.891, 0.713], [7.839, 9.251, 0.487]], "O": [[2.262, 9.225, 3.568], [8.009, 7.652, 4.46], [5.881, 6.598, 3.089], [9.696, 3.522, 7.427], [6.851, 2.332, 9.857], [2.552, 10.144, 7.48], [2.925, 4.87, 7.703], [4.43, 4.029, 9.819], [8.951, 5.572, 2.603], [8.378, 5.948, 8.034], [10.101, 0.451, 3.284], [4.376, 3.569, 5.523], [9.72, 5.978, 10.398], [1.264, 7.723, 10.561], [9.527, 5.479, 5.511], [4.936, 7.741, 0.68], [9.586, 1.409, 6.069], [7.919, 0.551, 8.079], [9.209, 9.15, 6.613], [7.847, 1.333, 1.994], [6.555, 5.134, 5.255], [4.708, 10.388, 2.472], [6.308, 10.238, 10.475], [2.96, 1.42, 10.037], [0.564, 6.334, 7.834], [9.021, 10.513, 0.178], [2.384, 3.415, 1.261], [2.403, 1.016, 2.419], [7.007, 2.892, 6.967], [4.087, 4.419, 2.834], [9.984, 2.867, 1.261], [3.252, 5.931, 0.598], [10.46, 9.338, 8.903], [5.369, 8.748, 4.496], [0.805, 5.304, 1.779], [7.778, 0.052, 4.756], [5.595, 5.896, 7.648], [3.475, 6.964, 6.21], [6.898, 8.937, 1.924], [3.86, 0.304, 5.114], [0.718, 0.001, 0.869], [7.081, 3.869, 1.607], [1.403, 4.699, 9.79], [0.802, 10.193, 5.407], [1.701, 4.466, 5.632], [5.094, 0.744, 8.079], [3.371, 9.528, 0.277], [2.675, 2.004, 7.219], [1.722, 1.812, 4.698], [4.945, 2.184, 1.327], [10.539, 7.418, 3.189], [7.946, 8.412, 9.334], [2.715, 6.518, 3.298], [3.369, 7.085, 8.962], [6.938, 5.789, 10.242], [9.329, 8.151, 0.937], [6.174, 2.14, 4.322], [5.76, 8.481, 7.171], [1.096, 7.246, 5.542], [8.781, 2.99, 3.835]], "Y": [[4.499, 5.801, 4.516], [7.211, 6.88, 6.41], [5.884, 10.34, 6.066], [6.436, 4.306, 8.758], [5.528, 5.653, 1.283], [0.913, 8.741, 7.092], [4.028, 2.182, 3.399], [10.526, 3.173, 5.151]]}}, "structure_relaxed_by_dft": {"cubic_cell_side_angstrom": 10.584, "positions_angstrom": {"Al": [[6.475, 0.777, 9.162], [3.372, 0.83, 8.414], [4.516, 7.286, 7.616], [2.297, 0.679, 6.02], [1.28, 0.318, 3.617], [8.839, 9.588, 8.312], [3.23, 7.737, 0.077], [1.982, 6.007, 6.533], [10.093, 6.624, 1.595], [9.503, 10.41, 5.272], [9.293, 6.512, 4.103], [6.175, 3.458, 5.523], [2.601, 5.197, 2.09], [8.263, 6.693, 9.664], [1.543, 7.64, 3.897], [6.669, 2.28, 1.041], [2.449, 0.293, 0.841], [3.159, 5.232, 9.417], [3.722, 2.801, 0.29], [10.551, 9.212, 0.088], [6.664, 8.108, 3.422], [8.578, 2.121, 7.297], [3.981, 9.628, 3.814], [8.677, 3.869, 2.285], [7.741, 1.51, 3.75], [9.772, 5.262, 7.239], [2.961, 3.573, 6.547], [5.208, 9.429, 1.058], [0.683, 6.316, 9.639], [9.68, 0.96, 1.508], [0.781, 3.893, 0.696], [7.849, 9.256, 0.491]], "O": [[2.256, 9.237, 3.571], [8.014, 7.65, 4.465], [5.884, 6.594, 3.1], [9.697, 3.526, 7.444], [6.845, 2.331, 9.868], [2.551, 10.149, 7.486], [2.933, 4.867, 7.701], [4.432, 4.028, 9.826], [8.959, 5.584, 2.6], [8.389, 5.962, 8.031], [10.113, 0.463, 3.268], [4.377, 3.552, 5.529], [9.728, 5.996, 10.4], [1.261, 7.729, 0.006], [9.544, 5.475, 5.51], [4.934, 7.733, 0.667], [9.585, 1.413, 6.075], [7.93, 0.551, 8.096], [9.221, 9.164, 6.623], [7.851, 1.335, 1.993], [6.544, 5.131, 5.287], [4.705, 10.372, 2.454], [6.313, 10.234, 10.473], [2.981, 1.41, 10.053], [0.566, 6.338, 7.835], [9.03, 10.52, 0.178], [2.382, 3.424, 1.247], [2.413, 1.018, 2.427], [7.013, 2.883, 6.978], [4.077, 4.419, 2.834], [9.98, 2.882, 1.251], [3.249, 5.93, 0.584], [10.467, 9.326, 8.914], [5.373, 8.758, 4.493], [0.806, 5.307, 1.765], [7.79, 0.051, 4.755], [5.602, 5.925, 7.693], [3.488, 6.961, 6.218], [6.899, 8.922, 1.916], [3.854, 0.304, 5.11], [0.727, 0.016, 0.861], [7.084, 3.869, 1.614], [1.398, 4.708, 9.785], [0.801, 10.215, 5.411], [1.705, 4.471, 5.628], [5.097, 0.742, 8.078], [3.368, 9.523, 0.272], [2.678, 2.002, 7.23], [1.727, 1.822, 4.71], [4.949, 2.19, 1.339], [10.548, 7.414, 3.191], [7.957, 8.416, 9.345], [2.714, 6.528, 3.286], [3.339, 7.091, 8.96], [6.954, 5.781, 10.256], [9.344, 8.166, 0.948], [6.188, 2.14, 4.326], [5.754, 8.501, 7.176], [1.107, 7.256, 5.545], [8.792, 2.993, 3.828]], "Y": [[4.495, 5.8, 4.514], [7.201, 6.886, 6.419], [5.884, 10.352, 6.061], [6.444, 4.309, 8.769], [5.535, 5.652, 1.284], [0.91, 8.749, 7.096], [4.029, 2.192, 3.414], [10.528, 3.179, 5.159]]}}, "run_times": ["melt and quench on the learned potential PET-MAD-S 1.6, 5 runs (100 atoms): 2,880 to 4,366 s each on 4 vCPUs (AMD EPYC, Intel Xeon).", "r²SCAN+rVV10 relaxation in VASP, 6 runs (100 atoms): 228 to 473 s each on 16 vCPUs (AMD EPYC, Intel Xeon).", "r²SCAN response to a field in VASP, 4 runs (100 atoms): 593 to 1,290 s each on 16 vCPUs (AMD EPYC, Intel Xeon).", "r²SCAN+rVV10 force constants in VASP, 4 runs (100 atoms): 442 to 601 s each on 16 vCPUs (AMD EPYC, Intel Xeon).", "r²SCAN+rVV10 elastic constants in VASP, 6 runs (100 atoms): 606 to 887 s each on 16 vCPUs (AMD EPYC, Intel Xeon).", "HSE06 levels in VASP, 4 runs (100 atoms): 138 to 214 s each on 16 vCPUs (AMD EPYC, Intel Xeon).", "r²SCAN optical spectrum in VASP, 4 runs (100 atoms): 358 to 426 s each on 16 vCPUs (AMD EPYC).", "melt and quench on the learned potential PET-MAD-S 1.6 (with VASP's single points, to correct its pressure) (100 atoms): 5,497 s on 4 vCPUs (AMD EPYC)."]}